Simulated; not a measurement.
{"formula": "FrPd2Sb", "space_group": "Pmmn", "property": "Mössbauer parameters", "of": {"nucleus": "121Sb"}, "method": {"name": "r²SCAN+rVV10", "program": "dft", "known_error": "In our tests its isomer shifts missed 16 measured ones by 0.5 mm/s on average, and its quadrupole couplings missed 83 measured ones of various elements, three of them Sb's, by 10% in the median."}, "notes": ["The parameters are for atoms at rest. Velocities are for the γ ray of 37.13 keV. The coupling is eQVzz, for the ground level's tabulated quadrupole moment Q of −543 mb (Stone, IAEA, INDC(NDS)-0833, 2021).", "The isomer shift is against InSb, from the density at the nucleus by a straight line that is fitted to the measured shifts of 16 sites. In our tests that line put InSb itself at +0.47 mm/s, and not at zero. How well it ranks similar crystals hasn't been tested.", "Spin–orbit coupling is left out, which can move the gradients at and beside Sb. In our tests it moved some heavy elements' by next to nothing, and Bi's in Bi₂Se₃ by over half.", "Where the asymmetry is near 1, the signs and Vzz's axis say little.", "The remaining notes are on the crystal's structure and ground state.", "Nearly all the compounds of Fr from which the hull is built are copies of like elements' compounds, so a missing competing phase is likelier than usual."], "caution": "Some of these results are doubtful; see the notes after them.", "structure": {"origin_choice": 2, "cell": {"a": 4.583, "b": 7.346, "c": 6.994}, "sites": [["Fr", "2a", 0.25, 0.25, 0.1107], ["Pd", "4e", 0.25, 0.0625, 0.5899], ["Sb", "2b", 0.25, 0.75, 0.3998]], "relaxed_in": "r²SCAN+rVV10", "starting_structure": "a guess, made by putting other elements into another crystal's structure, with its cell estimated from like compounds, by learned potentials and a fit to DFT's volumes"}, "values": {"sites": {"Sb": {"isomer_shift_mm_per_s": 1.72, "quadrupole_coupling_mm_per_s": 2.02, "Vzz_1e21_V_per_m2": -4.6, "asymmetry": 0.91, "Vzz_axis": "along a"}}}, "ground_state": {"method": "r²SCAN+rVV10", "program": "dft", "energy_above_hull_meV_per_atom": 0, "magnetic_order": "none"}, "notes_on_the_results": {"notes": ["At Sb, a coarser mesh of k-points changes the quadrupole coupling by 0.17 mm/s.", "By Löwdin's projections, Sb's valence shell holds 1.60 s and 3.71 p electrons, of which the p orbital along the axis of Vzz holds 1.24 electrons, and the two across it 1.23 each on average. These counts move charge from anions to cations, so they compare only between sites with like neighbours, and to about 0.03 electron. In our tests an imbalance of under 0.2 electron followed the gradient poorly. In a few test crystals an s electron was worth about −19 mm/s of shift, and a p electron +1."]}, "run_times": {"this_property": ["r²SCAN+rVV10 single point with electric field gradients, 2 runs (8 atoms): 15 s (840 k-points) and 32 s (1,664 k-points) on 16 vCPUs (AMD EPYC).", "r²SCAN+rVV10 single point (8 atoms, 400 k-points): 23 s on 16 vCPUs (AMD EPYC).", "Together these used 19 vCPU-minutes."]}}